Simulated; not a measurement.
{"formula": "NaRu2O4", "space_group": "Pnma", "property": "magnetic ground state among collinear orders", "method": {"name": "r²SCAN", "program": "dft", "known_error": "On oxides and halides that come out as metals without a U in our tests, it told rightly whether a magnet has a net moment or is an antiferromagnet in 25 of 44, and gave moments to 32 of 38 that have no magnetic order. Its competing phases and elements may have used any of our builds. Put on one zero, their energies agreed within 0.13 meV per atom in nine of ten, but about one magnetic run in fifty ended in another state."}, "notes": ["The moments are spins alone, and a site's is that within a sphere whose radius is about 0.4 of its atom's shortest bond. That holds only a third to three quarters of a 4d or 5d ion's spin.", "A label such as Ru1 counts that element's sites, in the structure's order.", "Without a U, r²SCAN can turn an insulating oxide or halide with moments into a metal.", "r²SCAN can give a metal moments that are too large, or that the real one lacks, and can choose the wrong order."], "caution": "Some of these results are doubtful; see the notes after them.", "values": {"magnetic_order": "antiferromagnetic", "kind_of_order_is_decided_in_this_method": true, "net_moment_μB_per_formula_unit": 0.0, "site_moments_μB": {"Ru1": [0.8, -0.8], "Ru2": [0.71, -0.71], "O2": [0.16, -0.16], "O3": [0.04, -0.04], "O4": [0.03, -0.03]}, "list_of_orders": [{"order": "the ground state's order (spins opposed in none of the Ru1–Ru1 pairs at 2.93 Å, all at 3.15 Å, all of the Ru2–Ru2 pairs at 3.15 Å, none of the Ru1–Ru2 pairs at 3.60 Å and all at 3.64 Å)", "energy_meV_per_magnetic_atom": -22}, {"order": "spins opposed in none of the Ru1–Ru1 pairs at 2.93 Å, all at 3.15 Å, all of the Ru2–Ru2 pairs at 3.15 Å, all of the Ru1–Ru2 pairs at 3.60 Å and all at 3.64 Å", "energy_meV_per_magnetic_atom": -12.9}, {"order": "spins opposed in none of the Ru1–Ru1 pairs at 2.93 Å, all at 3.15 Å, none of the Ru2–Ru2 pairs at 3.15 Å, half of the Ru1–Ru2 pairs at 3.60 Å and all at 3.64 Å", "energy_meV_per_magnetic_atom": -12.6}, {"order": "parallel spins", "energy_meV_per_magnetic_atom": 0}, {"order": "spins opposed in all of the Ru1–Ru1 pairs at 2.93 Å, half at 3.15 Å, half of the Ru2–Ru2 pairs at 3.15 Å, half of the Ru1–Ru2 pairs at 3.60 Å and half at 3.64 Å (0.5 μB on Ru)", "energy_meV_per_magnetic_atom": 63}]}, "structure": {"cell": {"a": 9.261, "b": 2.933, "c": 10.944}, "sites": [["Na", "4c", 0.2406, 0.25, 0.1538], ["Ru", "4c", 0.0602, 0.25, 0.3835], ["Ru", "4c", 0.0855, 0.25, 0.8949], ["O", "4c", 0.0832, 0.25, 0.5676], ["O", "4c", 0.2942, 0.25, 0.843], ["O", "4c", 0.3879, 0.25, 0.5232], ["O", "4c", 0.476, 0.25, 0.2814]], "relaxed_in": "r²SCAN", "starting_structure": "a calculated one from the Materials Project"}, "ground_state": {"method": "r²SCAN", "program": "dft", "energy_above_hull_meV_per_atom": 6}, "notes_on_the_results": {"notes": ["By their coarse meshes of k-points, the list's energies can be several meV off.", "Learned potentials relaxed some other structures of this formula and put them higher, and DFT didn't calculate them, so one may still be lower.", "Spins are parallel out to 2.93 Å, and opposed in all of the Ru1–Ru1 pairs at 3.15 Å and in all of the Ru2–Ru2 pairs at 3.15 Å. The spins form alternating (001) layers, 2.4 to 3.0 Å apart.", "This is the lowest state found from 62 collinear starts. The list's distances and energies, per Ru, are from rougher runs with fewer k-points, on one structure close to the final one. With the two compared states relaxed and with the full k-points, this state lies 9.9 meV per Ru below parallel spins. The list leaves out further states, from −9.3 up.", "The ground state leaves out spin–orbit coupling, which is strong on Ru, and can change or remove the moments, and with them the order and any gap."]}}